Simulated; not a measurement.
{"formula": "Rb2HAsO4·2H2O", "space_group": "P2_1/c", "property": "orbital make-up of the electronic states", "method": {"name": "r²SCAN, with Löwdin's projections of the states", "program": "our DFT code", "known_error": "In our tests on 61 crystals, our DFT code and VASP agreed within 0.05 eV on a centre and 1 point on a share nine times in ten, but another choice of orbitals often changes a share by 10 to 60% of itself, and typically moves a centre by 0.1 eV, or by 0.3 for an early metal's d and 0.7 for a metal's p."}, "notes": ["Our DFT code projects the states on free atoms' orbitals, made orthogonal by Löwdin's method, and our own script averages over energy, so counts and shares are approximate.", "A shell's centre is the mean energy of the middle 80% of its filled states, over all its element's atoms, and its marks are the means around their 10% and 90% points. Its count includes its share of the bonds, so a formally empty shell has one too.", "What a shell has below the lowest energy that is counted, as in the 2s bands of N, O and F, is left out, so its count can be short.", "Energies are from the valence-band top, and states are counted down to −12 eV, or −17 for Rb 4p and As 4s. A shell may have gaps between its marks, so its centre is a mean and needn't be a level. Weight in a distant band can pull a mark far out, and the centre too.", "The shares of the highest filled and the lowest empty state are means over any states that are degenerate with them. Those within 0.3 eV can differ, since a flatter band nearby can outweigh that state.", "These states are calculated without spin–orbit coupling, which would split Rb 4p.", "The remaining notes are on the crystal's structure and ground state.", "The gap in r²SCAN is typically 20 to 30% too narrow, by our tests."], "caution": "Some of these results are doubtful; see the notes after them.", "values": {"filled_shells": {"Rb 4p": {"electrons_per_atom": 6.0, "centre_eV": -8.42, "lower_mark_eV": -8.8, "upper_mark_eV": -7.8}, "H 1s": {"electrons_per_atom": 0.4, "centre_eV": -6.07, "lower_mark_eV": -7.9, "upper_mark_eV": -3.2}, "As 4s": {"electrons_per_atom": 0.5, "centre_eV": -7.8, "lower_mark_eV": -8.8, "upper_mark_eV": -5.4}, "As 4p": {"electrons_per_atom": 1.2, "centre_eV": -3.87, "lower_mark_eV": -6.3, "upper_mark_eV": -2.1}, "O 2p": {"electrons_per_atom": 5.0, "centre_eV": -2.1, "lower_mark_eV": -6.4, "upper_mark_eV": -0.2}}, "shares_within_0.3_eV_of_the_valence_band_top_percent": {"O 2p": 98, "the rest": 1}, "shares_within_0.3_eV_of_the_conduction_band_bottom_percent": {"O 2p": 12, "As 4s": 10, "H 1s": 6, "the rest": 71}, "shares_of_the_highest_filled_state_percent": {"O 2p": 99, "the rest": 1}, "shares_of_the_lowest_empty_state_percent": {"O 2p": 10, "As 4s": 9, "H 1s": 6, "the rest": 75}}, "structure": {"cell": {"a": 7.668, "b": 13.742, "c": 7.974, "beta": 119.25}, "sites": [["Rb", "4e", 0.2411, 0.2356, 0.2519], ["Rb", "4e", 0.2461, 0.5801, 0.757], ["H", "4e", 0.1722, 0.0315, 0.8844], ["H", "4e", 0.1605, 0.0853, 0.4534], ["H", "4e", 0.2726, 0.734, 0.4981], ["H", "4e", 0.3494, 0.0832, 0.0624], ["H", "4e", 0.3374, 0.0335, 0.6272], ["As", "4e", 0.2418, 0.6408, 0.2412], ["O", "4e", 0.0679, 0.572, 0.2539], ["O", "4e", 0.1344, 0.7241, 0.0656], ["O", "4e", 0.2067, 0.0897, 0.967], ["O", "4e", 0.3018, 0.0943, 0.5517], ["O", "4e", 0.3701, 0.7045, 0.4585], ["O", "4e", 0.4219, 0.5786, 0.2264]], "relaxed_in": "r²SCAN", "starting_structure": "a measured one from the Crystallography Open Database"}, "ground_state": {"method": "r²SCAN", "program": "our DFT code", "energy_above_hull_meV_per_atom": 0, "magnetic_order": "none"}, "notes_on_the_results": {"notes": ["The highest energy at which Rb 4p holds most of the states is −7.88 eV, with no empty range between that and the next filled states.", "The rest of the states lies in shells that aren't named, such as most elements' outer s, or in no orbital, as between the atoms. At the conduction-band bottom it is so large that the named shells are a poor description. Most metals' empty p shells aren't projected on, so their neighbours' counts and shares take in part of that weight."]}, "run_times": {"this_property": ["Our DFT code, r²SCAN single point with density of states (56 atoms, 48 k-points, 288-point k-mesh for the density of states): 2.2 min on 16 vCPUs (AMD EPYC)."]}}